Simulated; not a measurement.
{"formula": "Tl2Cu2S3", "space_group": "Pnma", "property": "band gap under pressure", "method": {"name": "r²SCAN, from cells of slightly less and more volume with the shape and atoms relaxed, at 0 K", "program": "dft", "known_error": "In our tests of r²SCAN on nine mostly stiff crystals without moments, the gap's dE/d ln V was on average 1.0 eV from the measured one and its dE/dP 7 meV per GPa, though a soft crystal's error per GPa can be many times that."}, "notes": ["The slopes leave out spin–orbit coupling, which can change them.", "The remaining notes are on the crystal's structure and ground state.", "r²SCAN puts Cu's and Ag's filled d levels too high, so such a compound's gap is typically 0.6 to 1.1 eV too narrow, and can close."], "caution": "Some of these results are doubtful; see the notes after them.", "structure": {"cell": {"a": 12.509, "b": 3.981, "c": 12.446}, "sites": [["Tl", "4c", 0.0663, 0.25, 0.2555], ["Tl", "4c", 0.1752, 0.25, 0.5804], ["Cu", "4c", 0.2021, 0.25, 0.8498], ["Cu", "4c", 0.4256, 0.25, 0.4754], ["S", "4c", 0.1253, 0.25, 0.056], ["S", "4c", 0.3635, 0.25, 0.2953], ["S", "4c", 0.381, 0.25, 0.8793]], "relaxed_in": "r²SCAN", "starting_structure": "a calculated one from the Materials Project"}, "values": {"gap_slope_with_pressure_meV_per_GPa": null, "gap_slope_with_log_volume_eV": null, "least_direct_gap_slope_with_log_volume_eV": null, "hydrostatic_bulk_modulus_GPa": null}, "ground_state": {"method": "r²SCAN", "program": "dft", "energy_above_hull_meV_per_atom": 38, "band_gap_eV": 0.26, "band_gap_with_spin_orbit_eV": 0.26, "magnetic_order": "none"}, "notes_on_the_results": {"notes": ["Under pressure the structure rearranges, with atoms moving by up to 0.21 Å, so the numbers that follow may be far off, and don't count as results. With 1% less and more volume (steps of 0.01 in ln V), and the shape and atoms relaxed, the pressure changes by +0.28 and −0.05 GPa, which is a bulk modulus of 16.5 GPa. Each 1% of volume changes a by 0.69%, b by 0.13% and c by 0.19%. The r²SCAN gap changes by −10 meV when squeezed and by +59 meV when stretched. Those make no single slope. The squeezed side alone gives a dE/d ln V of 1.04 eV and the stretched side 5.87, and neither counts as a result. The least direct gap changes by −12 meV when squeezed and by +59 meV when stretched. Those make no single slope. The squeezed side alone gives a dE/d ln V of 1.17 eV and the stretched side 5.91, and neither counts as a result.", "Its elastic constants didn't settle whether the structure is mechanically stable, and these results are for it with its symmetry kept.", "The remaining notes are on the crystal's structure and ground state.", "The ground state's band edges weren't searched for again with spin–orbit coupling, so its gap with that may be too wide."]}, "run_times": {"this_property": ["r²SCAN relaxation in a fixed cell, 8 runs (28 atoms, 90 k-points): from 50 s (3 steps) to 2.1 min (9 steps) on 16 vCPUs (Intel Xeon), summing to 12 min.", "r²SCAN single point with band energies, 3 runs (28 atoms, 40 k-points, bands at 75 k-points): 56 to 64 s each on 16 vCPUs (Intel Xeon), summing to 2.9 min.", "Together these used 4.1 vCPU-hours."]}}